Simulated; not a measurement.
{"formula": "La2Rh2Au", "space_group": "P4/mbm", "property": "optical response and colour of a metal", "method": {"name": "r²SCAN", "program": "dft", "known_error": "In our tests on 21 metals, its reflectance near 633 nm missed the measured one by 4 percentage points in the median, but by 19 to 28 in copper, TiN and AuAl₂, and in an earlier test by 38 in VN."}, "notes": ["The spectrum is that of independent particles, without local fields or spin–orbit coupling. The free electrons' damping isn't calculated, but taken as 0.1 eV. The transitions between bands are smeared by 0.1 eV, and their lifetimes, which would smooth peaks and dips, are left out.", "A reflectance is a flat surface's at normal incidence, and the colour is that of its mirror reflection in daylight. They and ε are means over polarisations. The film is free-standing and has that mean ε, and the sunlight is AM1.5G. The sphere is far smaller than the wavelength, and a value for a range is a mean over photon energy.", "r²SCAN puts the filled d bands of Au too high, so any transitions from them begin too low, in a true metal by some tenths of an eV. r²SCAN misplaces the f levels of La, so the transitions from or to them are unreliable.", "The lowest plasmon is taken as the first energy at which ε₁ rises through zero with an ε₂ under 2, or under 5 if that zero is sharp. The strongest peak of energy loss can lie far higher. Over 8 eV ε₁ often grazes zero, so the plasmon can be many eV wide, and another zero could have counted. Its energy hasn't been tested against measurement."], "caution": "The crystal's structure or ground state is in some doubt; see the notes after the results.", "values": {"unscreened_plasma_energy_of_free_electrons_eV": 3.36, "least_unscreened_plasma_energy_over_polarisations_eV": 3.24, "polarisation_of_plasmon_and_onset": "none, as they are those of the mean ε", "lowest_plasmon_eV": 11.09, "interband_onset_eV": null, "reflectance_percent": {"450 nm": 52, "550 nm": 55, "633 nm": 58, "650 nm": 57}, "permittivity_at_633_nm": {"ε1": 0.4, "ε2": 26}, "interband_ε2": {"0.5 eV": 38, "0.75 eV": 28, "1 eV": 32, "1.25 eV": 29, "1.5 eV": 29, "2 eV": 25, "3 eV": 13, "5 eV": 8.9}, "colour_CIELAB": {"L*": 79, "a*": 0, "b*": 3, "C*": 3}, "sunlight_absorbed_by_an_opaque_piece_percent": 44, "daylight_through_a_10_nm_film_percent": 21, "width_of_hyperbolic_range_eV": 0.0, "absorption_of_a_small_sphere_in_water_um2_per_um3": {"400 to 700 nm": 15, "700 to 1350 nm": 4.4}, "mean_interband_ε2_from_800_to_2500_nm": 30}, "structure": {"cell": {"a": 7.555, "c": 3.903}, "sites": [["La", "4g", 0.1758, 0.6758, 0], ["Rh", "4h", 0.3664, 0.8664, 0.5], ["Au", "2b", 0, 0, 0.5]], "relaxed_in": "r²SCAN", "starting_structure": "a calculated one from the Alexandria database"}, "ground_state": {"method": "r²SCAN", "program": "dft", "energy_above_hull_meV_per_atom": 27, "magnetic_order": "none"}, "notes_on_the_results": {"notes": ["The free electrons' plasma energy is 3.36 eV (3.2 across c and 3.6 along c). The mean ε₁ first rises through zero at 0.69 eV, but with an ε₂ of 33 that is too damped to count as a plasmon. The lowest zero that is sharp, or has little loss, is the plasmon at 11.09 eV.", "The mean ε₂ of the transitions between bands is already over 1 at 0.3 eV, the lowest energy that is looked at, so no onset is given. A clear window, in which it stays under 1 just above the plasmon, is looked for only where the plasmon lies under 5 eV.", "At 633 nm, by axis, ε is −0.65 + 25i across c and 2.5 + 28i along c.", "The absorption of a small sphere of it in water has no strong, clear peak between 0.5 and 5 eV, but rises to 59 μm² per μm³ by 5 eV. The sphere's plasmon needs ε₁ near −3.5 and a small ε₂.", "From 3.03 eV to 3.81 eV, ε₁ is negative for one polarisation and positive for another, and that is the widest of several such stretches. But to count as hyperbolic it has to be larger in size than ε₂ in both, and no such range is 0.05 eV wide. Within that stretch it comes nearest at 3.50 eV, where ε is −2.2 + 13i across c and 2.4 + 14i along c.", "The remaining notes are on the crystal's structure and ground state.", "Another structure of this formula, one from Alexandria in space group Cmmm, lies 19 meV per atom below the crystal."]}, "run_times": {"this_property": ["r²SCAN single point with independent-particle optics (10 atoms, 252 k-points, 63-point k-mesh for the optics, 209 bands, k·p interpolation between the k-points): 99 s on 4 vCPUs (AMD EPYC)."]}}